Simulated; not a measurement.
{"formula": "Ti11Pt4Zn9", "space_group": "Cmmm", "property": "orbital make-up of the electronic states", "method": {"name": "r²SCAN, with Löwdin's projections of the states", "program": "our DFT code", "known_error": "In our tests on 61 crystals, our DFT code and VASP agreed within 0.05 eV on a centre and 1 point on a share nine times in ten, but another choice of orbitals often changes a share by 10 to 60% of itself, and typically moves a centre by 0.1 eV, or by 0.3 for an early metal's d and 0.7 for a metal's p."}, "notes": ["Our DFT code projects the states on free atoms' orbitals, made orthogonal by Löwdin's method, and our own script averages over energy, so counts and shares are approximate.", "A shell's centre is the mean energy of the middle 80% of its filled states, over all its element's atoms, and its marks are the means around their 10% and 90% points. Its count includes its share of the bonds, so a formally empty shell has one too.", "In our tests against measurement (in arXiv:1505.05245 and arXiv:2007.11150), r²SCAN put the d states of Zn and Cd 1.6 to 3.2 eV too high.", "Energies are from the Fermi level, and states are counted down to −12 eV, or −17 for Ti 3d and Zn 3d. A shell may have gaps between its marks, so its centre is a mean and needn't be a level. Weight in a distant band can pull a mark far out, and the centre too.", "Densities of states are of both spins, and are converged to about 5%, except beside narrow peaks and in dips. Those at the Fermi level are averaged over about 0.1 eV, so beside a steep edge they take in its tail.", "The rest of the states lies in shells that aren't named, such as most elements' outer s, or in no orbital, as between the atoms. Most metals' empty p shells aren't projected on, so their neighbours' counts and shares take in part of that weight.", "These states are calculated without spin–orbit coupling, which would split Pt 5d.", "The remaining notes are on the crystal's structure and ground state.", "r²SCAN can give a metal moments that are too large, or that the real one lacks, and can choose the wrong order."], "caution": "The crystal's structure or ground state is in some doubt; see the notes after the results.", "structure": {"cell": {"a": 12.933, "b": 19.657, "c": 2.968}, "sites": [["Ti", "2a", 0, 0, 0], ["Ti", "4g", 0.2801, 0, 0], ["Ti", "4i", 0, 0.1614, 0], ["Ti", "4i", 0, 0.3629, 0], ["Ti", "8p", 0.2269, 0.1783, 0], ["Pt", "8q", 0.1558, 0.4, 0.5], ["Zn", "2c", 0.5, 0, 0.5], ["Zn", "8q", 0.1036, 0.2632, 0.5], ["Zn", "8q", 0.1346, 0.074, 0.5]], "relaxed_in": "r²SCAN", "starting_structure": "a calculated one from the Alexandria database"}, "values": {"filled_shells": {"Ti 3d": {"electrons_per_atom": 3.1, "centre_eV": -1.79, "lower_mark_eV": -5.2, "upper_mark_eV": -0.3}, "Pt 5d": {"electrons_per_atom": 8.9, "centre_eV": -4.5, "lower_mark_eV": -6.0, "upper_mark_eV": -3.0}, "Zn 3d": {"electrons_per_atom": 9.9, "centre_eV": -7.34, "lower_mark_eV": -7.6, "upper_mark_eV": -7.0}}, "states_at_the_fermi_level_per_eV_per_atom": 0.45, "mean_states_per_eV_per_atom_in_ranges_from_the_fermi_level": {"−1.5 to 0 eV": 0.73, "−0.3 to 0 eV": 0.48, "0 to 0.3 eV": 0.51, "0 to 1.5 eV": 0.97}, "shares_at_the_fermi_level_percent": {"Ti 3d": 73, "Pt 5d": 7, "Zn 3d": 1, "the rest": 18}, "states_at_the_fermi_level_per_eV_per_atom_of_its_element": {"Ti 3d": 0.72, "Pt 5d": 0.19, "Zn 3d": 0.01}}, "ground_state": {"method": "r²SCAN", "program": "our DFT code", "energy_above_hull_meV_per_atom": 59, "magnetic_order": "antiferromagnetic", "kind_of_order_is_decided_in_this_method": false}, "notes_on_the_results": {"notes": ["Within 1.5 eV of the Fermi level the density of states, per eV and atom and averaged over about 0.1 eV, is highest (1.55) at +1.40 eV. Within 1.5 eV of the Fermi level it is lowest (0.45) at −0.05 eV.", "The remaining notes are on the crystal's structure and ground state.", "The magnetic order is undecided, since the lowest states are too close to rank with confidence."]}, "run_times": {"this_property": ["Our DFT code, r²SCAN single point with density of states (48 atoms, 108 k-points, 440-point k-mesh for the density of states, spin-polarised): 9.5 min on 16 vCPUs (AMD EPYC)."]}}